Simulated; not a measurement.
{"formula": "Mg2RuGe", "space_group": "P6_3/mmc", "property": "relaxed structure and formation energy", "method": {"name": "r²SCAN", "program": "dft", "known_error": "On alloys and other crystals with few anions or none in our tests, it missed measured formation enthalpies by 0.05 eV per atom and volumes by 1.5% on average. Its competing phases and elements may have used one too. Put on one zero, their energies agreed within 0.13 meV per atom in nine of ten, but about one magnetic run in fifty ended in another state."}, "notes": ["A learned potential took the relaxation's first steps, and DFT finished it. No distortion of lower symmetry was looked for, except any that an order of spins or orbitals brings, so the crystal may be unstable against one.", "The hull is built from a list of measured and predicted phases of these elements, in the same method. Most of those were relaxed by a learned potential and then loosely by DFT, which in a few left the potential's cell as it was.", "In our tests the cohesive energies of 22 transition metals missed by 0.4 eV per atom on average, and a compound carries its elements' errors in proportion.", "The states at the Fermi level are averaged over about 0.1 eV.", "The formation energy is relative to hcp Mg, hcp Ru and diamond Ge.", "Our list of phases has no other structure of this formula, so none was compared."], "structure": {"cell": {"a": 4.255, "c": 8.897}, "sites": [["Mg", "4f", "1/3", "2/3", 0.5822], ["Ru", "2c", "1/3", "2/3", 0.25], ["Ge", "2b", 0, 0, 0.25]], "relaxed_in": "r²SCAN", "before_relaxation": {"source": "a calculated one from the Alexandria database", "space_group": "P6_3/mmc", "cell": {"a": 4.313, "c": 8.814}, "sites": [["Mg", "4f", "1/3", "2/3", 0.5805], ["Ru", "2c", "1/3", "2/3", 0.25], ["Ge", "2b", 0, 0, 0.25]]}}, "values": {"formation_energy_eV_per_atom": -0.261, "energy_above_hull_meV_per_atom": 46, "cohesive_energy_eV_per_atom": 3.66, "band_gap_eV": 0.0, "states_at_fermi_level_per_eV_per_atom": 0.53, "unenhanced_sommerfeld_coefficient_mJ_per_K2_per_mol_of_atoms": 1.25, "density_g_per_cm3": 5.29, "volume_Å3_per_atom": 17.44, "magnetic_order": "none", "dimensions_of_bonding": 3, "is_polar": false, "nearest_neighbours_Å": {"Ru–Ge": 2.46, "Mg–Mg": 2.86}, "neighbours": {"Mg": "4 Mg (3 at 2.86 and 1 at 2.98 Å), 4 Ru (3 at 2.87 and 1 at 2.96 Å) and 3 Ge at 2.87 Å", "Ru": "3 Ge at 2.46 Å and 8 Mg (6 at 2.87 and 2 at 2.96 Å)", "Ge": "3 Ru at 2.46 Å and 6 Mg at 2.87 Å"}, "lowest_mixture_of_other_formulas": [{"formula": "MgRuGe", "space_group": "P4/nmm", "share_of_atoms": 0.45, "formation_energy_eV_per_atom": -0.371, "structure_is_from": "OQMD"}, {"formula": "Mg2Ge", "space_group": "Fm-3m", "share_of_atoms": 0.3, "formation_energy_eV_per_atom": -0.351, "structure_is_from": "the Materials Project"}, {"formula": "Mg3Ru2", "space_group": "P4_132", "share_of_atoms": 0.25, "formation_energy_eV_per_atom": -0.138, "structure_is_from": "the Materials Project"}], "energy_above_that_mixture_meV_per_atom": 46}, "notes_on_the_results": {"notes": ["The relaxed crystal is itself among the listed phases, one from Alexandria.", "No lower state came from starting with parallel or opposed spins."]}, "run_times": {"relaxation_and_ground_state": ["The learned potential PET-MAD, first guess at the structure, which DFT may not use (8 atoms): 9 s on 4 vCPUs (AMD EPYC).", "r²SCAN single point, 8 runs: from 5 s (8 atoms, 256 k-points, light settings) to 22 s (16 atoms, 128 k-points, spin-polarised, light settings) on 4 vCPUs, summing to 1.8 min.", "r²SCAN single point (16 atoms, 128 k-points, spin-polarised, light settings): 11 s on 16 vCPUs (AMD EPYC).", "r²SCAN relaxation (8 atoms, 405 k-points, 6 steps): 9 s on 16 vCPUs (Intel Xeon).", "r²SCAN single point with band energies (8 atoms, 405 k-points, bands at 158 k-points): 9 s on 4 vCPUs (AMD EPYC 9R45).", "Together these used 14 vCPU-minutes."]}}